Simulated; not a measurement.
{"formula": "Bi2Ga4O9", "space_group": "Pbam", "property": "relaxed structure and ground state", "method": {"name": "BLYP", "program": "dft", "in_general": "The crystal is relaxed with density functional theory in a plane-wave PAW code, using BLYP, a GGA functional, with spin. DFT starts from a learned potential's guess (PET-MAD or PET-OMat) where that lies near the starting structure, and from the starting structure too where the guess goes far. A few collinear magnetic orders are tried wherever a moment survives, and the relaxation keeps the starting symmetry unless such an order lowers it. All this is at 0 K, for perfectly ordered crystals, without zero-point energy, spin–orbit coupling, a Hubbard U or long-range dispersion forces.", "caveats": ["Spin–orbit coupling, which is left out, may narrow this gap. In our tests on 266 insulators with bismuth, pooled over methods from PBE and r²SCAN to hybrids and G₀W₀, it took 0.45 eV off the gap in the median, and up to 1.7."]}, "structure": {"cell": {"a": 8.167, "b": 8.586, "c": 6.066}, "sites": [["Bi", "4g", 0.1837, 0.3208, 0], ["Ga", "4e", 0, 0, 0.2599], ["Ga", "4h", 0.1481, 0.6594, 0.5], ["O", "2d", 0, 0.5, 0.5], ["O", "4g", 0.1476, 0.0625, 0], ["O", "4h", 0.135, 0.0863, 0.5], ["O", "8i", 0.1247, 0.7882, 0.2457]], "relaxed_in": "BLYP", "starting_structure": "a measured one from the Crystallography Open Database", "before_relaxation": {"space_group": "Pbam", "cell": {"a": 7.93, "b": 8.305, "c": 5.898}, "sites": [["Bi", "4g", 0.1744, 0.3284, 0], ["Ga", "4e", 0, 0, 0.2588], ["Ga", "4h", 0.1482, 0.6622, 0.5], ["O", "2d", 0, 0.5, 0.5], ["O", "4g", 0.1471, 0.0722, 0], ["O", "4h", 0.1341, 0.0935, 0.5], ["O", "8i", 0.1305, 0.7922, 0.2432]]}}, "values": {"volume_Å3_per_atom": 14.18, "density_g_per_cm3": 6.57, "formation_energy_eV_per_atom": -1.639, "band_gap_eV": 2.92, "least_direct_gap_eV": 2.94, "magnetic_order": "none"}, "measured": ["Measured at 300 K: a = 7.930 Å, b = 8.305 Å and c = 5.898 Å (Liu et al., Inorganic Chemistry, 2015; COD 4342602). The relaxed volume is 9.5% larger. In the measured cell, the relaxed fractional coordinates put every atom within 0.10 Å of its measured place."], "notes_on_the_results": {"notes": ["Relaxed Bi₂Ga₄O₉: space group Pbam, 30 atoms in the primitive cell, 14.18 Å³ per atom, 6.57 g/cm³", "Neighbours: Bi has 4 O (2 at 2.18, 1 at 2.24 and 1 at 2.49 Å) [BiO₄, all to one side, with angles of 73, 86, 88 and 154°]. Ga1 has 6 O (2 at 1.97, 2 at 2.06 and 2 at 2.09 Å) [GaO₆ octahedron, angles 80 to 98°]. Ga2 has 4 O (1 at 1.83, 1 at 1.88 and 2 at 1.91 Å) [GaO₄ tetrahedron]. O1 has 2 Ga at 1.83 Å (180° apart). O2 has 2 Ga at 2.06 Å and 2 Bi at 2.24 and 2.49 Å. O3 has 3 Ga (1 at 1.88 and 2 at 1.97 Å). O4 has 2 Ga at 1.91 and 2.09 Å and 1 Bi at 2.18 Å. The shortest Ga–Ga distance is 2.91 Å and Bi–Ga 3.39 Å.", "Formation energy: −1.639 eV per atom, from rhombohedral Bi (space group R-3m), α-Ga (space group Cmce) and O₂ molecules.", "Magnetism: no moments survive from a start with parallel spins.", "Band gap (BLYP): 2.92 eV, indirect, from a point near k = (0.39, 0, 0) to the zone-boundary point k = (0, 0, 0.5). The least direct gap is 2.94 eV, at the zone-boundary point k = (0, 0, 0.5). Spin–orbit coupling, which is left out, may narrow this gap. In our tests on 266 insulators with bismuth, pooled over methods from PBE and r²SCAN to hybrids and G₀W₀, it took 0.45 eV off the gap in the median, and up to 1.7. Here k is in the reciprocal axes of the conventional cell."]}, "run_times": {"this_calculation": ["BLYP single point, 2 runs (30 atoms): 14 s (24 k-points, spin-polarised) and 19 s (96 k-points) on 4 vCPUs (AMD EPYC).", "BLYP relaxation (30 atoms, 24 k-points, 8 steps): 24 s on 4 vCPUs (AMD EPYC).", "BLYP single point with band energies (30 atoms, 24 k-points, bands at 36 k-points): 11 s on 16 vCPUs (AMD EPYC).", "BLYP single point with band energies, 2 runs (30 atoms, 24 k-points): 11 s (bands at 9 k-points) and 12 s (bands at 7 k-points) on 4 vCPUs (AMD EPYC).", "Together these used 8.3 vCPU-minutes."]}}